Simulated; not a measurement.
{"formula": "LaAmZr2O7", "space_group": "Imma", "property": "band gap", "method": {"name": "HSE06, without phonons or spin–orbit coupling", "program": "our DFT code", "known_error": "We have no test on such magnets, and in our tests on four magnetic dioxides of actinides HSE06 missed the measured gap by 0.3 eV on average."}, "notes": ["The least direct gap is taken within one spin.", "With americium this gap may depend on the code: in our one test, of its diiodide, VASP's was 0.4 eV narrower than our DFT code's.", "Spin–orbit coupling, which is left out, splits a partly filled f shell, and may change this gap markedly.", "Coordinates of k are in the reciprocal axes of the conventional cell.", "The remaining notes are on the crystal's structure and ground state.", "Nearly all the compounds of Am from which the hull is built are copies of like elements' compounds, so a missing competing phase is likelier than usual.", "A partly filled 5f shell has several states in r²SCAN, and a calculation can end in one that is up to 0.1 eV per atom above the lowest, with another gap and another ranking of the magnetic orders. In our tests against measurement, r²SCAN bound trivalent americium too weakly, by about 0.8 eV for each Am atom, and tetravalent by 0.4. So it can make americium divalent where it really isn't.", "The ground state's moments on americium are the spins alone, without the orbital moments that spin–orbit coupling brings. In trivalent americium, the usual kind, the orbital moment cancels the spin, so americium may really have no moment.", "r²SCAN puts the filled 5f levels of americium too high and the empty ones too low, so the real gap may be much wider than r²SCAN's, as it was by 1.5 to 2 eV in our tests of three dioxides.", "r²SCAN can choose the wrong magnetic order, or give one to a crystal that really has none."], "caution": "The crystal's structure or ground state is in some doubt; see the notes after the results.", "structure": {"cell": {"a": 7.59, "b": 7.594, "c": 10.741}, "sites": [["La", "4a", 0, 0, 0], ["Am", "4c", 0.25, 0.25, 0.25], ["Zr", "4b", 0, 0, 0.5], ["Zr", "4d", 0.25, 0.25, 0.75], ["O", "4e", 0, 0.25, 0.1307], ["O", "4e", 0, 0.25, 0.4158], ["O", "4e", 0, 0.25, 0.8328], ["O", "16j", 0.2081, 0.041, 0.6255]], "relaxed_in": "r²SCAN", "starting_structure": "a guess, made by putting other elements into another crystal's structure, with its cell estimated from like compounds, by learned potentials and a fit to DFT's volumes"}, "values": {"band_gap_eV": 3.24, "gap_type": "indirect", "valence_top_at": "Γ", "conduction_bottom_at": "zone-boundary point k = (0.5, 0, 0.5)", "least_direct_gap_eV": 3.28, "least_direct_gap_at": "Γ", "band_gap_with_spin_orbit_eV": null}, "ground_state": {"method": "r²SCAN", "program": "our DFT code", "energy_above_hull_meV_per_atom": 2, "band_gap_eV": 0.72, "band_gap_with_spin_orbit_eV": 0.56, "magnetic_order": "ferromagnetic", "kind_of_order_is_decided_in_this_method": false}, "notes_on_the_results": {"notes": ["Both edges belong to the majority spin.", "HSE06 with spin–orbit coupling isn't set up here for magnets. The change that the coupling makes in r²SCAN would leave a gap of 3.08 eV, but what it does to this partly filled shell there needn't hold in HSE06.", "The remaining notes are on the crystal's structure and ground state.", "The magnetic order is undecided, since the lowest states are too close to rank with confidence."]}, "run_times": {"this_property": ["Our DFT code, HSE06 single point with band energies, 2 runs (22 atoms, 3×3×3 k-mesh, bands at 6 k-points, spin-polarised): 6.5 to 12 min each on 16 vCPUs (Intel Xeon).", "Our DFT code, PBEsol+U single point, 2 runs (22 atoms, 2×2×2 k-mesh, spin-polarised): 16 s each on 4 vCPUs (Intel Xeon).", "Our DFT code, PBEsol+U search for the lowest filling of the orbitals (22 atoms, 2×2×2 k-mesh, spin-polarised, light settings): 43 s on 4 vCPUs (Intel Xeon).", "Together these used 4.9 vCPU-hours."]}}